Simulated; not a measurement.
{"material": "amorphous SiO₂/largely crystalline HfO₂ with an oxide layer of 50% Ga and 50% Li", "family": "dipole layers between amorphous silica and largely crystalline hafnia", "design": {"dopant": "Li", "codopant": "Ga", "share": 50}, "added_cations_1e14_per_cm2": {"Ga": 3.63, "Li": 3.63}, "method": "Learned potentials made this structure. NEP89 quenched the two films, and PET-MAD relaxed them, and then, with every mass set to 25 u, melted the middle of the stack at 5000 K, held it at 3200 K for 4.5 ps, cooled it to 1400 K in 9 ps and then to 100 K, and relaxed it. r²SCAN at 500 eV (PAW, Γ point, dipole correction) then relaxed it for up to 12 steps, towards 0.12 eV/Å. Atoms tagged 0 stayed where the potentials put them, and those tagged 2 moved as one body. The undoped stacks' and crystalline oxides' values were calculated beforehand in the DFT code, with the same PAW files. A threshold shift is the vacuum step of a blank, which is the same stack with a layer of HfO₂, less this stack's.", "check_against_measurements": "This method missed its check: for six elements, differences between mean shifts were 0.32 V off, where 0.25 was allowed and predicting no change gives 0.44. That supports a large change's direction, and not its size. The other quantities are unchecked. No measured shift was compared for Ga. No measured shift was compared for Li.", "limits": "There is no silicon channel, gate metal or fixed charge, and the layer was put at the interface by hand. The potentials have no explicit long-range electrostatics. PET-MAD's energies favour large dipoles more than r²SCAN's do, so it probably exaggerates differences between layers. The slab's free faces can set its gap. The melt's height is fixed by an assumed volume for each oxide, which the added thickness mostly repeats.", "note": "This is one small glass. Its step scatters from glass to glass by 0.6 to 1.2 V, depending on the layer, so only the mean of many is a prediction. A state's shares are as the DFT code divides it among the atoms, and another division would give other shares.", "zero_of_the_shifts": "The blank only adds HfO₂ to HfO₂, which should shift nothing, yet its vacuum step lies 0.26 ± 0.05 V from that of the stack with no layer, for an unknown cause. So the zero of these shifts is unsure by about that much, and those from the blank were mostly more negative than the measured ones.", "threshold_shift_of_all_cells_V": {"mean": -0.603, "standard_error": 0.082, "cells": 127, "mean_from_the_stack_with_no_layer": -0.336}, "r2SCAN": {"vacuum_step_hafnia_less_silica_eV": -1.714, "slab_gap_eV": 3.478, "highest_filled_state_shares": {"O": 0.94, "Si": 0.05, "Hf": 0.0, "Ga": 0.0, "Li": 0.01}, "lowest_empty_state_shares": {"O": 0.45, "Si": 0.0, "Hf": 0.5, "Ga": 0.05, "Li": 0.0}, "threshold_shift_V": 0.946, "largest_force_left_eV_per_angstrom": 0.089, "dopants": {"Ga": {"effective_coordination_number": 4.2, "oxygen_bond_angstrom": 1.878, "share_of_its_oxygens_on_Si": 0.25, "share_of_its_oxygens_on_Hf": 0.75}, "Li": {"effective_coordination_number": 3.26, "oxygen_bond_angstrom": 1.997, "share_of_its_oxygens_on_Si": 0.8, "share_of_its_oxygens_on_Hf": 0.33}}, "Si_O_Si_bridges": 43, "oxygens_on_one_Si": 11, "O_O_bonds": 0}, "structure_from_the_learned_potentials": {"cell_angstrom": [10.5, 10.5, 28.0], "elements": "O Si Si O O Si Si O O Si O O O O O O Si Si O O O O O Si O O O O O Si O O Si Si Si O O O O O Si O Si O O Si O Si O O O O O O Si Si Si O Si O Si O O O O O Si Si Si O O O O O Hf O O O O O Hf O Hf O Hf O O O O Hf O O O O O Hf O Hf Hf O Hf O O Hf Hf O O O O Hf O O Hf O O Hf Hf O Hf Hf O Hf Hf O O O Hf O O O O Hf O Hf O O Hf Hf O O O O O O O Ga O Ga Ga Li Ga Li Li O O O Li O O O", "tags": "1000100101101101111100110000111110100111001011001001100111001011001001112222122121212212112222211222212112121122122112121111112121122112221111111111111111111111", "positions_angstrom": [[1.984, 2.212, 10.656], [0.858, 0.258, 6.58], [0.683, 7.931, 6.232], [0.767, 7.976, 7.862], [9.852, 4.101, 14.426], [5.648, 7.048, 6.487], [1.409, 3.101, 6.645], [1.803, 0.323, 12.38], [6.904, 7.275, 5.434], [5.067, 0.857, 9.698], [8.384, 0.224, 11.31], [8.52, 2.298, 8.108], [4.538, 0.329, 11.167], [6.129, 5.028, 13.993], [2.857, 6.079, 7.952], [5.144, 10.08, 8.776], [4.209, 7.138, 11.79], [6.782, 6.192, 13.063], [8.713, 8.115, 11.584], [1.467, 6.342, 10.238], [10.346, 3.455, 6.387], [1.143, 9.414, 5.698], [3.626, 2.071, 12.854], [8.523, 9.296, 10.455], [4.306, 6.373, 5.831], [8.108, 4.556, 6.886], [7.948, 8.412, 7.519], [8.141, 2.042, 5.634], [2.404, 8.423, 15.359], [7.636, 2.605, 9.427], [9.986, 5.001, 11.761], [1.944, 9.142, 10.207], [1.909, 9.274, 11.854], [8.178, 8.204, 5.898], [4.703, 0.843, 12.701], [1.36, 10.481, 8.103], [1.685, 6.778, 5.704], [4.04, 1.959, 9.087], [7.197, 9.137, 9.58], [8.052, 10.046, 13.729], [8.206, 0.493, 6.188], [6.148, 6.028, 7.635], [0.264, 4.44, 13.125], [6.993, 0.261, 7.283], [1.008, 5.764, 13.682], [7.79, 0.79, 12.718], [1.627, 2.932, 8.232], [8.802, 3.104, 6.711], [9.928, 9.373, 9.63], [5.395, 8.51, 7.216], [6.852, 3.969, 9.137], [8.596, 3.173, 10.626], [4.06, 6.91, 10.169], [9.749, 0.4, 6.702], [2.838, 5.842, 6.358], [2.75, 2.88, 9.412], [8.627, 4.8, 10.848], [7.455, 5.236, 11.903], [6.639, 9.308, 7.951], [1.596, 1.596, 6.012], [2.114, 1.938, 12.226], [2.412, 4.269, 6.072], [4.547, 10.276, 13.894], [6.537, 1.544, 9.884], [9.667, 7.594, 5.709], [8.064, 9.692, 5.193], [2.798, 5.898, 9.58], [0.899, 9.18, 8.953], [7.376, 5.182, 8.203], [8.495, 5.67, 9.422], [1.144, 3.062, 12.906], [3.279, 4.354, 9.801], [4.577, 6.487, 20.996], [4.247, 8.237, 22.806], [3.098, 9.987, 22.38], [7.056, 4.737, 22.76], [9.867, 8.156, 15.448], [9.5, 8.24, 22.804], [7.098, 9.99, 20.801], [4.724, 6.376, 17.575], [0.435, 1.237, 21.274], [0.66, 4.858, 19.188], [5.691, 4.736, 21.282], [5.354, 9.842, 16.891], [3.101, 2.987, 22.378], [1.804, 4.742, 22.756], [7.915, 7.019, 14.019], [7.104, 6.481, 20.799], [7.622, 7.938, 17.471], [9.984, 1.167, 17.24], [4.574, 2.987, 20.987], [4.573, 9.99, 20.996], [9.826, 6.491, 20.991], [1.802, 1.237, 22.746], [9.499, 4.742, 22.807], [2.321, 10.395, 18.794], [5.806, 4.644, 19.215], [8.354, 6.488, 22.384], [5.69, 1.239, 21.285], [9.497, 1.233, 22.802], [8.353, 2.988, 22.389], [3.568, 5.939, 12.627], [1.849, 2.991, 20.794], [4.932, 2.96, 18.506], [5.16, 5.178, 15.796], [7.105, 2.988, 20.802], [2.819, 8.494, 18.387], [9.825, 2.991, 20.998], [7.102, 5.603, 16.543], [1.657, 3.13, 18.673], [9.819, 9.987, 20.986], [7.058, 8.237, 22.752], [0.908, 8.199, 16.818], [1.849, 9.984, 20.793], [1.854, 6.487, 20.794], [6.696, 9.936, 18.389], [6.607, 6.473, 18.577], [4.244, 1.242, 22.806], [2.739, 6.484, 14.331], [3.101, 6.486, 22.382], [3.268, 4.321, 18.596], [4.344, 9.067, 15.419], [2.981, 6.407, 18.568], [1.832, 6.389, 17.008], [8.447, 0.176, 17.944], [1.069, 10.171, 17.256], [0.44, 4.741, 21.279], [8.358, 5.243, 18.821], [1.806, 8.239, 22.751], [5.814, 1.192, 19.101], [9.722, 5.821, 16.736], [8.353, 9.987, 22.382], [7.055, 1.242, 22.761], [9.294, 8.564, 13.469], [5.852, 8.243, 19.254], [4.246, 4.733, 22.801], [0.439, 8.241, 21.276], [5.687, 8.238, 21.282], [4.749, 7.217, 14.948], [3.212, 1.655, 18.44], [5.343, 3.4, 16.684], [0.597, 2.969, 17.066], [8.504, 2.727, 16.543], [0.689, 1.257, 19.16], [3.28, 8.443, 12.282], [8.381, 7.041, 16.032], [5.778, 7.234, 12.278], [9.945, 6.173, 18.691], [9.292, 2.414, 14.799], [6.816, 3.388, 13.012], [8.456, 4.413, 17.132], [0.645, 4.698, 15.957], [4.147, 8.541, 8.917], [6.24, 1.382, 12.759], [10.087, 0.887, 15.321], [3.265, 4.913, 15.284], [0.161, 6.876, 11.262], [0.641, 8.552, 12.578], [0.166, 7.85, 18.773], [8.439, 2.175, 13.222]]}, "structure_after_r2SCAN": {"cell_angstrom": [10.5, 10.5, 28.0], "elements": "O Si Si O O Si Si O O Si O O O O O O Si Si O O O O O Si O O O O O Si O O Si Si Si O O O O O Si O Si O O Si O Si O O O O O O Si Si Si O Si O Si O O O O O Si Si Si O O O O O Hf O O O O O Hf O Hf O Hf O O O O Hf O O O O O Hf O Hf Hf O Hf O O Hf Hf O O O O Hf O O Hf O O Hf Hf O Hf Hf O Hf Hf O O O Hf O O O O Hf O Hf O O Hf Hf O O O O O O O Ga O Ga Ga Li Ga Li Li O O O Li O O O", "tags": "1000100101101101111100110000111110100111001011001001100111001011001001112222122121212212112222211222212112121122122112121111112121122112221111111111111111111111", "positions_angstrom": [[2.043, 2.153, 10.619], [0.858, 0.258, 6.58], [0.683, 7.931, 6.232], [0.767, 7.976, 7.862], [9.84, 4.011, 14.308], [5.648, 7.048, 6.487], [1.409, 3.101, 6.645], [1.84, 0.275, 12.361], [6.904, 7.275, 5.434], [5.069, 0.874, 9.659], [8.395, 0.148, 11.299], [8.52, 2.298, 8.108], [4.507, 0.348, 11.112], [6.167, 4.934, 13.819], [2.857, 6.079, 7.952], [5.152, 10.086, 8.76], [4.242, 7.102, 11.702], [6.806, 6.154, 12.952], [8.728, 8.052, 11.553], [1.503, 6.366, 10.249], [10.346, 3.455, 6.387], [1.143, 9.414, 5.698], [3.63, 2.048, 12.85], [8.523, 9.234, 10.431], [4.306, 6.373, 5.831], [8.108, 4.556, 6.886], [7.948, 8.412, 7.519], [8.141, 2.042, 5.634], [2.442, 8.23, 15.211], [7.634, 2.6, 9.416], [10.039, 4.961, 11.666], [1.96, 9.137, 10.189], [1.927, 9.229, 11.832], [8.178, 8.204, 5.898], [4.7, 0.826, 12.65], [1.36, 10.481, 8.103], [1.685, 6.778, 5.704], [4.077, 1.991, 9.022], [7.183, 9.097, 9.576], [7.945, 9.979, 13.7], [8.206, 0.493, 6.188], [6.148, 6.028, 7.635], [0.27, 4.376, 13.03], [6.993, 0.261, 7.283], [1.021, 5.686, 13.598], [7.75, 0.723, 12.675], [1.627, 2.932, 8.232], [8.802, 3.104, 6.711], [9.928, 9.358, 9.62], [5.395, 8.51, 7.216], [6.852, 3.969, 9.137], [8.619, 3.153, 10.593], [4.09, 6.919, 10.085], [9.749, 0.4, 6.702], [2.838, 5.842, 6.358], [2.771, 2.876, 9.386], [8.676, 4.783, 10.766], [7.508, 5.24, 11.796], [6.639, 9.308, 7.951], [1.596, 1.596, 6.012], [2.14, 1.883, 12.188], [2.412, 4.269, 6.072], [4.552, 10.212, 13.793], [6.547, 1.535, 9.882], [9.667, 7.594, 5.709], [8.064, 9.692, 5.193], [2.812, 5.896, 9.568], [0.899, 9.18, 8.953], [7.376, 5.182, 8.203], [8.538, 5.658, 9.357], [1.141, 2.994, 12.839], [3.275, 4.35, 9.799], [4.601, 6.219, 20.748], [4.271, 7.968, 22.559], [3.122, 9.719, 22.133], [7.08, 4.469, 22.513], [9.885, 8.022, 15.328], [9.524, 7.972, 22.556], [7.122, 9.722, 20.554], [4.752, 6.118, 17.374], [0.459, 0.969, 21.027], [0.678, 4.586, 18.943], [5.715, 4.468, 21.035], [5.346, 9.623, 16.737], [3.125, 2.718, 22.131], [1.828, 4.474, 22.509], [7.922, 6.966, 13.922], [7.128, 6.213, 20.552], [7.66, 7.732, 17.307], [10.035, 0.919, 17.0], [4.598, 2.719, 20.74], [4.597, 9.722, 20.749], [9.85, 6.222, 20.743], [1.826, 0.969, 22.499], [9.523, 4.474, 22.56], [2.368, 10.143, 18.559], [5.843, 4.375, 18.972], [8.378, 6.219, 22.136], [5.713, 0.971, 21.038], [9.521, 0.965, 22.555], [8.377, 2.72, 22.141], [3.619, 5.844, 12.464], [1.873, 2.723, 20.547], [4.977, 2.692, 18.251], [5.186, 4.947, 15.607], [7.129, 2.719, 20.555], [2.834, 8.233, 18.178], [9.849, 2.723, 20.751], [7.139, 5.399, 16.345], [1.701, 2.873, 18.423], [9.843, 9.719, 20.738], [7.082, 7.969, 22.505], [0.948, 7.962, 16.644], [1.873, 9.716, 20.546], [1.877, 6.218, 20.547], [6.754, 9.668, 18.18], [6.626, 6.22, 18.359], [4.268, 0.973, 22.559], [2.794, 6.336, 14.173], [3.125, 6.218, 22.134], [3.311, 4.061, 18.365], [4.369, 8.903, 15.233], [3.013, 6.144, 18.363], [1.857, 6.134, 16.812], [8.49, -0.061, 17.686], [1.108, 9.936, 17.034], [0.464, 4.473, 21.032], [8.396, 5.007, 18.614], [1.83, 7.971, 22.503], [5.854, 0.933, 18.872], [9.751, 5.644, 16.547], [8.376, 9.718, 22.135], [7.079, 0.973, 22.514], [9.288, 8.581, 13.415], [5.852, 7.982, 19.022], [4.27, 4.465, 22.554], [0.463, 7.972, 21.028], [5.711, 7.97, 21.035], [4.795, 7.055, 14.804], [3.257, 1.397, 18.194], [5.388, 3.143, 16.435], [0.679, 2.722, 16.795], [8.581, 2.515, 16.369], [0.715, 1.01, 18.913], [3.29, 8.367, 12.252], [8.41, 6.861, 15.852], [5.805, 7.21, 12.191], [9.976, 5.94, 18.49], [9.402, 2.275, 14.641], [6.92, 3.354, 12.87], [8.497, 4.211, 16.915], [0.74, 4.553, 15.82], [4.135, 8.55, 8.863], [6.231, 1.366, 12.696], [10.144, 0.673, 15.064], [3.309, 4.725, 15.071], [0.188, 6.862, 11.274], [0.647, 8.528, 12.543], [0.212, 7.613, 18.611], [8.459, 2.092, 13.122]]}, "run_times": ["melt and quench of 2 cells with the learned potential PET-MAD, 64 runs (160 atoms): 3,092 to 6,317 s each on 4 vCPUs (AMD EPYC, Intel Xeon).", "r²SCAN relaxation, 128 runs (160 atoms): 94 to 675 s each on 16 vCPUs (AMD EPYC, Intel Xeon).", "HSE06 single point, 4 runs (160 atoms): 408 to 799 s each on 16 vCPUs (AMD EPYC, Intel Xeon)."]}